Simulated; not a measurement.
{"formula": "Al4CON2", "space_group": "I-42m", "property": "lattice thermal conductivity", "of": {"temperature_K": 600}, "method": {"name": "the phonons' Boltzmann equation with three-phonon, four-phonon and isotope scattering, and wave-like tunnelling between branches, on forces from r²SCAN", "program": "The DFT code, phono3py 4.13 and FourPhonon 1.3, with our own scripts for the force constants", "known_error": "In our test of r²SCAN near 300 K on 44 crystals that are bonded in three dimensions, it lay typically 13% above single crystals' measured values and 50% above polycrystals', and one in ten was off by a factor of 2."}, "notes": ["The crystal is taken as perfectly ordered, and any mixing of its elements on one kind of site, as in a solid solution, would usually lower the conductivity, and greatly if their masses differ widely.", "The conductivity is a mean over directions, for the perfect lattice as it is at 0 K, whether or not that survives to this temperature.", "The force constants were fitted to the forces in 140 randomly displaced supercells, with Born charges found by perturbation theory with r²SCAN.", "The strongest bonds set the cubic forces' share, which says little of a loosely held atom.", "The carriers' medians are weighted by the heat that each mode carries, and that of the free path needn't be the product of the other two. These medians follow whichever modes still carry the heat, so more scattering can raise them.", "Branches are counted from the lowest at each wavevector.", "The phonons' mesh has 1,210 wavevectors, and a listed mode's share of the heat is that of all its equivalent wavevectors together. The modes nearest Γ also stand for the longer waves that the mesh misses, so their shares, and those of the lowest frequencies, depend on the mesh.", "Tunnelling between branches is in the conductivity, and is left out of the shares of the heat and of the medians.", "The grains' walls are taken to scatter every phonon. The values by axis within one grain have the bulk crystal's tunnelling.", "Wavevectors q are in the reciprocal axes of the conventional cell.", "The remaining notes are on the crystal's structure and ground state.", "The gap in r²SCAN is typically 20 to 30% too narrow, by our tests."], "values": {"conductivity_W_per_m_K": 37, "conductivity_by_axis_W_per_m_K": {"a": 37, "b": 37, "c": 37}, "isotopically_pure_conductivity_W_per_m_K": 37, "conductivity_in_100_nm_grains_W_per_m_K": 26, "conductivity_by_axis_within_one_100_nm_grain_W_per_m_K": {"a": 26, "b": 26, "c": 25}, "frequency_below_which_heat_is_carried_in_100_nm_grains_cm-1": {"50%": 231, "90%": 369}, "percent_of_heat_by_the_lowest_three_branches_in_100_nm_grains": 58, "lattice_thermal_diffusivity_mm2_per_s": 11, "isochoric_heat_capacity_MJ_per_m3_K": 3.36, "heat_carriers": {"median_free_path_nm": 27, "median_speed_km_per_s": 5.7, "median_lifetime_ps": 4.5, "percent_of_heat_capacity_that_carries_half_the_heat": 3.9}, "frequency_below_which_heat_is_carried_cm-1": {"50%": 190, "90%": 353}, "percent_of_heat_by_frequency_cm-1": {"0 to 50": 5, "50 to 100": 14, "100 to 150": 18, "150 to 200": 17, "200 to 250": 11, "250 to 300": 14, "300 to 350": 11, "350 to 400": 6, "over 400": 5}, "percent_of_heat_by_branch": {"1": 30, "2": 19, "3": 18, "4": 4, "5": 5, "6": 5, "7 to 24": 18}, "modes_that_carry_the_most_heat": [{"branch": 3, "at": "q = (1/11, 0, 0)", "equivalent_wavevectors": 4, "frequency_cm-1": 63, "speed_km_per_s": 9.0, "lifetime_ps": 37, "percent_of_heat": 2.3}, {"branch": 3, "at": "q = (1/11, 0, 1/5)", "equivalent_wavevectors": 8, "frequency_cm-1": 109, "speed_km_per_s": 10, "lifetime_ps": 14, "percent_of_heat": 2.1}, {"branch": 1, "at": "q = (1/11, 0, 0)", "equivalent_wavevectors": 4, "frequency_cm-1": 49, "speed_km_per_s": 7.0, "lifetime_ps": 44, "percent_of_heat": 1.7}, {"branch": 2, "at": "q = (1/11, 0, 0)", "equivalent_wavevectors": 4, "frequency_cm-1": 49, "speed_km_per_s": 7.0, "lifetime_ps": 37, "percent_of_heat": 1.4}, {"branch": 1, "at": "q = (1/11, 0, 1/5)", "equivalent_wavevectors": 8, "frequency_cm-1": 47, "speed_km_per_s": 4.8, "lifetime_ps": 42, "percent_of_heat": 1.3}, {"branch": 3, "at": "q = (0, 0, 1/5)", "equivalent_wavevectors": 2, "frequency_cm-1": 73, "speed_km_per_s": 9.7, "lifetime_ps": 30, "percent_of_heat": 1.2}, {"branch": 3, "at": "q = (1/11, 1/11, 0)", "equivalent_wavevectors": 4, "frequency_cm-1": 105, "speed_km_per_s": 10, "lifetime_ps": 16, "percent_of_heat": 1.2}, {"branch": 1, "at": "q = (2/11, 1/11, 0)", "equivalent_wavevectors": 8, "frequency_cm-1": 76, "speed_km_per_s": 7.4, "lifetime_ps": 19, "percent_of_heat": 1.1}], "heat_capacity_weighted_anharmonic_linewidth_percent_of_frequency": 0.86, "cubic_forces_at_classical_thermal_displacements_percent_of_harmonic": 17, "four_phonon_percent_of_heat_carrying_phonons_scattering": 9, "tunnelling_percent_of_conductivity": 2}, "structure": {"cell": {"a": 4.391, "c": 8.96}, "sites": [["Al", "8i", 0.2441, 0.2441, 0.1277], ["C", "2a", 0, 0, 0], ["O", "2b", 0, 0, 0.5], ["N", "4d", 0, 0.5, 0.25]], "relaxed_in": "r²SCAN", "starting_structure": "a calculated one from the Alexandria database"}, "ground_state": {"method": "r²SCAN", "program": "dft", "energy_above_hull_meV_per_atom": 72, "magnetic_order": "none"}, "notes_on_the_results": {"notes": ["The conductivity would be 11% higher without four-phonon scattering, and 3% lower in the relaxation-time approximation.", "Our own correction for the longest sound waves, which phono3py's mesh samples poorly, gives 7% of the conductivity.", "By the fitted force constants, the lowest optical mode at Γ is 316 cm⁻¹, moving the atoms mostly perpendicular to c, with 89% of its kinetic energy on Al; and the lowest mode of the waves that double the cell, at q = (1/2, 1/2, 0), is 199 cm⁻¹, with 65% of its kinetic energy on Al, 18% on C and 14% on N.", "A separate calculation of its harmonic spectrum, by frozen waves, found no imaginary mode at its own wavevectors."]}, "run_times": {"this_property": ["Drawing of randomly displaced supercells: 1 s on 4 vCPUs (Intel Xeon).", "r²SCAN single point, 144 runs: from 5 s (24 atoms, 9 k-points) to 15 s (40 atoms, 16 k-points) on 4 vCPUs (AMD EPYC), summing to 21 min.", "r²SCAN DFPT permittivity and Born charges with their ground state (8 atoms, 128 k-points, further k-points of its own for the field's response): 10 s on 4 vCPUs (AMD EPYC).", "phono3py and FourPhonon, phonon Boltzmann transport with three-phonon scattering and randomly sampled four-phonon processes, after a fit of force constants to given forces (8 atoms, 1,210 three-phonon q-points): 4.2 min on 16 vCPUs (AMD EPYC).", "Together these used 2.5 vCPU-hours."]}}